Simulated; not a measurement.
{"formula": "NbMn4Fe", "space_group": "F-43m", "property": "plasma frequency and Fermi velocity", "method": {"name": "r²SCAN", "program": "The DFT code and BoltzTraP2 26.3.1", "known_error": "In our tests on 28 metals, its plasma frequencies missed the measured ones by 13% in the median and were mostly too high, most of all in the magnets Fe and FeSn, at 1.7 and 2.6 times the measured."}, "notes": ["BoltzTraP2 interpolated the bands from 135 irreducible k-points. The sums over the Fermi surface are at 300 K, without spin–orbit coupling, averaged over magnetic domains. The plasma frequency is Drude's, unscreened. All electrons are taken to have one mean free path λ, which isn't calculated. Correlations that make electrons heavier are left out.", "These are the figures of the magnetic order that is given, and can change much with that order.", "The remaining notes are on the crystal's structure and ground state.", "r²SCAN puts the magnetic metals Cr, Fe and Co too low in energy beside many of their compounds, so one that has been made can seem unstable, most of all where that element is among its competing phases.", "r²SCAN can give a metal moments that are too large, or that the real one lacks, and can choose the wrong order."], "caution": "The crystal's structure or ground state is in some doubt; see the notes after the results.", "structure": {"cell": {"a": 6.827}, "sites": [["Nb", "4a", 0, 0, 0], ["Mn", "16e", 0.6233, 0.6233, 0.6233], ["Fe", "4c", 0.25, 0.25, 0.25]], "relaxed_in": "r²SCAN", "starting_structure": "a calculated one from the Alexandria database"}, "values": {"plasma_frequency_eV": 2.29, "rms_fermi_velocity_1e5_m_per_s": 1.99, "resistivity_times_mean_free_path_1e-16_ohm_m2": 19.7}, "ground_state": {"method": "r²SCAN", "program": "dft", "energy_above_hull_meV_per_atom": 161, "magnetic_order": "antiferromagnetic"}, "notes_on_the_results": {"notes": ["On their own k-mesh, these sums have 0.68 states per eV and atom at the Fermi level.", "The remaining notes are on the crystal's structure and ground state.", "In its magnetic order, a distortion strains the crystal by up to 0.6% and shifts atoms by up to 0.04 Å, which is averaged out in the structure that is given."]}, "run_times": {"this_property": ["r²SCAN single point with band energies, 3 runs (12 atoms, 500 k-points, spin-polarised): from 14 s (bands at 60 k-points) to 2.0 min (bands at 320 k-points) on 16 vCPUs, summing to 2.5 min.", "BoltzTraP2, band interpolation and Boltzmann transport, 2 runs (12 atoms, 16 bands): 7 s (60 irreducible k-points) and 8 s (135 irreducible k-points) on 4 vCPUs (AMD EPYC).", "Together these used 40 vCPU-minutes."]}}